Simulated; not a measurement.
{"formula": "Ga7BN8", "space_group": "Cm", "property": "point defect", "of": {"defect": "interstitial H"}, "method": {"name": "r²SCAN supercell at one k-point, searched from several starting structures in PBEsol, corrected for its size, and set against HSE06's band edges, with the energies of the states that are stable or nearly so from a larger supercell of 128 atoms", "program": "VASP 6.6.1, with our DFT code for the band edges and the permittivity, and pydefect 0.10.1 for the correction", "known_error": "Hydrogen's levels were 0.07 eV from measured ones on average in eight semiconductors, though in wide gaps it came out deep where a shallow state is also seen; formation energies were 0.5 eV off for Schottky and Frenkel pairs, nearly all in halides, and a like calculation of neutral oxygen vacancies was 0.8 eV off; those tests had no larger supercell."}, "notes": ["Charges from +1 to −1 were calculated, in a supercell of 64 atoms whose images lie 9.6 Å apart. There, at one mean-value k-point, away from Γ, VASP relaxed 44 defect structures with PBEsol, and then, with r²SCAN, the best at each charge that the defect held. A relaxation stops, often at its first step in the second functional, once it is predicted to gain under 4 meV more in the first or 8 meV in the second, and that gain is counted. One that runs out of steps may have up to 50 meV left. The size correction (after Kumagai and Oba) uses a static permittivity of 10.2 to 10.7 by axis.", "Only its likeliest places were calculated, so a lower one may have been missed. Only the nearest neighbours are listed, so longer bonds may be left out. HSE06 often makes so wide a gap too narrow, by a few tenths of an eV or, in the widest, by over 2 eV, so levels may lie further from one edge or both than is given, and one just inside the true gap may be missed. The edges' error also passes into the formation energies of charged states, and of those with a shallow or localised carrier.", "The remaining notes are on the crystal's structure and ground state.", "The gap in r²SCAN is typically 20 to 30% too narrow, by our tests."], "values": {"host_band_gap_eV": 3.4, "stable_charges": [1, -1], "transition_levels": [{"charges": "+1/-1", "above_valence_band_eV": 2.63, "below_conduction_band_eV": 0.77}], "formation_energy_with_fermi_level_at_valence_band_top_eV": {"+1": -0.74, "-1": 4.51}, "formation_energy_with_fermi_level_in_mid_gap_eV": 0.96, "growth_for_these_energies": {"favours_the_defect": "most", "chemical_potentials_from_elements_at_0_K_eV": {"H": -0.71}, "in_equilibrium_with": ["H₂ gas at 1000 K and 1 bar"]}}, "structure": {"cell": {"a": 10.127, "b": 6.215, "c": 7.377, "beta": 133.1}, "sites": [["Ga", "2a", 0, 0, 0], ["Ga", "2a", 0.0972, 0, 0.6761], ["Ga", "2a", 0.5184, 0, 0.0025], ["Ga", "4b", 0.2661, 0.2506, 0.5136], ["Ga", "4b", 0.3446, 0.2446, 0.1737], ["B", "2a", 0.5934, 0, 0.6744], ["N", "2a", 0.3287, 0, 0.0038], ["N", "2a", 0.4301, 0, 0.6711], ["N", "2a", 0.792, 0, 0.9683], ["N", "2a", 0.9101, 0, 0.6752], ["N", "4b", 0.0777, 0.2775, 0.5267], ["N", "4b", 0.1548, 0.2452, 0.1754]], "relaxed_in": "r²SCAN", "starting_structure": "an ordered model of a disordered alloy, made by putting other elements into a structure from the Materials Project or the Crystallography Open Database and relaxing it with the learned potential PET-OMat"}, "ground_state": {"method": "r²SCAN", "program": "our DFT code", "energy_above_hull_meV_per_atom": 136, "magnetic_order": "none"}, "notes_on_the_results": {"notes": ["Aligned by the mean electrostatic potential, HSE06's valence-band top lies 0.57 eV below r²SCAN's, and its conduction-band bottom 0.30 eV above r²SCAN's, whose gap is 2.53 eV with the supercell's settings. Unless it is said below, a deep level stays put while those edges move, so its depth changes by that edge's shift.", "With r²SCAN, VASP also relaxed the states that are stable or nearly so in a larger supercell, of 128 atoms whose images lie 11.9 Å apart, and corrected them likewise. That changed their energies by +0.11 eV at +1, +0.14 eV at 0 and +0.03 eV at −1. The results include those changes, while the structures and any other state's energy are the first cell's. Counting from the valence-band top, the first cell alone gave (+1/−1) at 2.66 eV. A still larger cell might move the formation energy by up to as much again, either way.", "The level (+1/−1) takes more than one electron at once (negative U), and there the charge 0 lies 0.74 eV higher by a hydrogen-like estimate.", "At a charge of +1, it has 1 N at 1.02 Å, and one N atom has moved 0.9 Å towards it. At a charge of −1, it has 6 Ga at 2.04 to 2.29 Å and 3 N at 2.25 to 2.40 Å.", "H₂ is taken as no richer than at 1000 K and 1 bar, and all else is at 0 K. With the Fermi level less than 0.74 eV above the valence-band top its energy is below zero, so it would form until it had pushed the Fermi level back."]}, "run_times": {"this_property": ["Our DFT code, r²SCAN single point (16 atoms, 63 k-points): 9 s on 4 vCPUs (AMD EPYC 9R45).", "Our DFT code, HSE06 single point with band energies (16 atoms, 63 k-points, bands at 2 k-points): 90 s on 16 vCPUs (AMD EPYC).", "Our DFT code, r²SCAN single point with band energies (16 atoms, 108 k-points, bands at 4 k-points): 35 s on 4 vCPUs (Intel Xeon).", "Our DFT code, r²SCAN DFPT Γ-point phonons, permittivity and Born charges with their ground state (16 atoms, 100 k-points, further k-points of its own for the field's response): 64 s on 16 vCPUs (AMD EPYC).", "pydefect, finite-size charge corrections, 45 runs: 2 to 4 s each on 4 vCPUs, summing to 99 s.", "Its runs, timed or not, include those on the perfect crystal, and any on an element, but not those behind its hull of competing phases."]}}